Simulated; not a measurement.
{"formula": "La(SeO3)F", "space_group": "P-1", "property": "spin–orbit splittings at the band edges", "method": {"name": "r²SCAN with spin–orbit coupling", "program": "dft", "known_error": "In our tests on 11 semiconductors with no atom heavier than tellurium, r²SCAN's split-off energies were typically 5% under the measured ones (in Carrier and Wei, arXiv:cond-mat/0403409), while its gaps are usually too narrow, and its spin splittings have had only one test against measurement (Sakano et al., arXiv:1205.3005)."}, "notes": ["The bands, and so the gap, were made self-consistent with spin–orbit coupling, with no atom moved.", "The crystal has an inversion, which with time reversal keeps every level twofold, so no band's spins are split.", "Coordinates of k are in the reciprocal axes of the conventional cell.", "The remaining notes are on the crystal's structure and ground state.", "The gap in r²SCAN is typically 20 to 30% too narrow, by our tests."], "caution": "The crystal's structure or ground state is in some doubt; see the notes after the results.", "values": {"r²SCAN_gap_without_the_coupling_eV": 4.78, "r²SCAN_gap_with_the_coupling_eV": 4.77, "valence_top_at": "near k = (−0.48, 0.08, 0.19)", "conduction_bottom_at": "zone-boundary point k = (0.5, 0, −0.5)", "valence_spin_splitting_meV": 0, "valence_spin_splitting_coefficient_α_eV_Å": 0, "conduction_spin_splitting_meV": 0, "conduction_spin_splitting_coefficient_α_eV_Å": 0}, "structure": {"cell": {"a": 4.672, "b": 6.799, "c": 7.368, "alpha": 92.66, "beta": 94.56, "gamma": 97.56}, "sites": [["La", "2i", 0.0498, 0.1484, 0.2588], ["Se", "2i", 0.1853, 0.3485, 0.777], ["O", "2i", 0.0375, 0.1845, 0.9262], ["O", "2i", 0.071, 0.5047, 0.2613], ["O", "2i", 0.1242, 0.1807, 0.5913], ["F", "2i", 0.4491, 0.8288, 0.7566]], "relaxed_in": "r²SCAN", "starting_structure": "a guess, made by putting other elements into another crystal's structure, and relaxing or resizing it with learned potentials"}, "ground_state": {"method": "r²SCAN", "program": "dft", "energy_above_hull_meV_per_atom": 57, "magnetic_order": "none"}, "notes_on_the_results": {"notes": ["Without the coupling, neither edge is a threefold level that lies clear of the other bands, so no split-off energy is given.", "The remaining notes are on the crystal's structure and ground state.", "Another structure of this formula, one from the Materials Project in space group P2_1/c, lies 53 meV per atom below the crystal."]}, "run_times": {"this_property": ["r²SCAN+SOC single point with band energies (12 atoms, 40 k-points, with a search for the band edges over many further k-points): 16 s on 16 vCPUs (AMD EPYC)."]}}